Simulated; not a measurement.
{"formula": "Tb3WO6(BO3)", "space_group": "P6_3", "property": "surface energy and band edges", "of": {"face": "(1 0 -1 0)", "termination": "O, with O at 0.36 Å and O at 1.12 Å beneath it as cut"}, "method": {"name": "r²SCAN on a slab, with HSE06 for the band edges that are marked so", "program": "our DFT code", "known_error": "In our tests on ten faces, ionisation energies were on average 0.4 eV off in HSE06 and 0.8 in r²SCAN, and up to 1.1 and 1.7 too low (MgO), and seven faces' affinities 0.3 and 0.4 eV off on average, and up to 0.9 and 1.2; the surface energy is untested."}, "notes": ["The band edges are the crystal's own, and leave out the face's states in the gap.", "The cut isn't flat, but goes round some atoms.", "The cut breaks 22.0 Tb–O (2.26 to 2.50 Å) bonds per nm², for the two new faces together.", "The band edges leave out the 4f levels of Tb, which may really lie in the gap and set the ionisation energy or the affinity.", "The slab is bare and stoichiometric. A learned potential (PET-OMat) chose its cut and starting positions, from which r²SCAN relaxed it, with its middle held. A reconstruction may have been missed.", "The values leave out spin–orbit coupling.", "The remaining notes are on the crystal's structure and ground state.", "Tb is calculated as trivalent, with its 4f electrons held in the core, so their moment and levels are left out. Its PAW file is pslibrary's, regenerated with an added f projector that was set by agreement with VASP.", "Tb's filled 4f level can really lie above the anions' bands, and narrow the gap greatly.", "The gap in r²SCAN is usually too narrow, unless a real 4f level lies inside it.", "The ground state's values with spin–orbit coupling are our DFT code's without it, plus the changes that VASP finds in r²SCAN, since our DFT code can't add it with our PAW files that hold 4f electrons in the core."], "structure": {"cell": {"a": 8.478, "c": 5.363}, "sites": [["Tb", "6c", 0.0833, 0.358, 0], ["W", "2b", "1/3", "2/3", 0.458], ["B", "2a", 0, 0, 0.3368], ["O", "6c", 0.0523, 0.181, 0.3462], ["O", "6c", 0.1337, 0.619, 0.2245], ["O", "6c", 0.1977, 0.7315, 0.6653]], "relaxed_in": "r²SCAN", "starting_structure": "a calculated one from the Materials Project", "slab": {"atoms": 84, "thickness_A": 22.0, "surface_cell": {"a": 5.36, "b": 8.48, "gamma": 90.0}}}, "values": {"surface_energy_J_per_m2": 1.51, "ionisation_energy_eV": 7.42, "electron_affinity_eV": 3.61, "ionisation_energy_hse06_eV": 8.19, "electron_affinity_hse06_eV": 3.31, "gap_at_face_eV": 3.47, "filled_surface_states_above_valence_top_eV": 0.34, "tensile_surface_stress_averaged_over_directions_N_per_m": -1.0, "outer_atoms_move_out_from_slab_middle_A": {"O": 0.38}}, "ground_state": {"method": "r²SCAN", "program": "our DFT code", "energy_above_hull_meV_per_atom": 3, "magnetic_order_without_4f_moments": "none"}, "notes_on_the_results": {"notes": ["Another cut of this face gives 1.44 J/m²."]}, "run_times": {"this_property": ["The learned potential PET-OMat, first guess at the structure, which DFT may not use (28 atoms): 9 s on 4 vCPUs (AMD EPYC).", "The learned potential PET-OMat, screening and relaxations of candidate slabs, 5 runs: from 3.0 min (at most 128 atoms, 1 face) to 15 min (at most 128 atoms, 8 faces) on 16 vCPUs (AMD EPYC), summing to 37 min.", "Our DFT code, r²SCAN relaxation in a fixed cell, 6 runs (6 k-points, cell with vacuum): from 20 s (56 atoms, 9 steps) to 2.3 min (140 atoms, 6 steps) on 16 vCPUs, summing to 7.2 min.", "Our DFT code, r²SCAN single point, 19 runs: from 10 s (56 atoms, 6 k-points, cell with vacuum) to 17 min (168 atoms, 36 k-points, cell with vacuum) on 16 vCPUs, summing to 63 min.", "Our DFT code, r²SCAN single point, 4 runs (28 atoms): from 40 s (48 k-points) to 64 s (36 k-points) on 4 vCPUs (Intel Xeon), summing to 3.5 min.", "Our DFT code, r²SCAN single point with band energies, 3 runs (cell with vacuum): from 92 s (84 atoms, 12 k-points, bands at 22 k-points) to 4.7 min (140 atoms, 8 k-points, bands at 18 k-points) on 16 vCPUs (Intel Xeon), summing to 8.4 min.", "Our DFT code, r²SCAN single point with band energies (28 atoms, 36 k-points, bands at 1 k-point): 36 s on 4 vCPUs (Intel Xeon).", "Our DFT code, HSE06 single point with band energies (28 atoms, 36 k-points, bands at 2 k-points): 2.0 min on 16 vCPUs (AMD EPYC).", "Our DFT code, HSE06 single point, 3 runs (cell with vacuum): from 11 min (56 atoms, 6 k-points) to 32 min (84 atoms, 3 k-points) on 16 vCPUs (AMD EPYC), summing to 54 min.", "Together these used 46 vCPU-hours.", "These runs were for 7 cuts of its faces together."]}}